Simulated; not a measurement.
{"formula": "ScVO4", "space_group": "I4_1/a", "property": "Bader charges", "method": {"name": "r²SCAN, with Bader's analysis of the density", "program": "our DFT code", "known_error": "In our tests on over 100 crystals, our DFT code's and VASP's mean charges of an element differed by 0.01 e in the median, and by about 0.3 e at most, in perchlorates, where our DFT code's match a calculation with all the electrons."}, "notes": ["A Bader charge is not an oxidation state: in a salt it's usually smaller, and in an alloy it also counts how the atoms share the space.", "Our own script averages the atoms' charges, and gives any maximum of the density on a bond between two like atoms of a non-metal or metalloid to those atoms.", "The remaining notes are on the crystal's structure and ground state.", "In our tests on thirteen oxides of pentavalent V, the gap in r²SCAN was from 13% narrower than the measured one to 30% wider, and more often wider."], "structure": {"origin_choice": 2, "cell": {"a": 4.851, "c": 10.619}, "sites": [["Sc", "4a", 0, 0.25, 0.125], ["V", "4b", 0, 0.25, 0.625], ["O", "16f", 0.1618, 0.0111, 0.2928]], "relaxed_in": "r²SCAN", "starting_structure": "a guess, made by putting other elements into a known structure and scaling its cell"}, "values": {"mean_charges_e": {"Sc": 2.18, "V": 2.32, "O": -1.12}, "mean_basin_volumes_Å3": {"Sc": 8.3, "V": 6.7, "O": 11.9}}, "ground_state": {"method": "r²SCAN", "program": "our DFT code", "energy_above_hull_meV_per_atom": 24, "magnetic_order": "none"}, "notes_on_the_results": {"notes": ["The remaining notes are on the crystal's structure and ground state.", "The crystal's relaxation began in space group C2/c with 12 atoms in the primitive cell, and ended within 0.03 Å of the higher symmetry of space group I4_1/a.", "The crystal lies 24 meV per atom above another structure of this formula, a measured one (COD 4501809) in space group I4_1/amd."]}, "run_times": {"this_property": ["Our DFT code, r²SCAN single point with Bader charges (12 atoms, 288 k-points): 13 s on 4 vCPUs (AMD EPYC)."]}}